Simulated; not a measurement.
{"material": "amorphous SiO₂/largely crystalline HfO₂ with an oxide layer of 75% Ho and 25% Gd", "family": "dipole layers between amorphous silica and largely crystalline hafnia", "design": {"dopant": "Ho", "codopant": "Gd", "share": 25}, "added_cations_1e14_per_cm2": {"Gd": 1.81, "Ho": 5.44}, "method": "Learned potentials made this structure. NEP89 quenched the two films, and PET-MAD relaxed them, and then, with every mass set to 25 u, melted the middle of the stack at 5000 K, held it at 3200 K for 4.5 ps, cooled it to 1400 K in 9 ps and then to 100 K, and relaxed it. r²SCAN in VASP at 420 eV (PAW, Γ point, dipole correction) then relaxed it for up to 12 steps, towards 0.12 eV/Å. Atoms tagged 0 stayed where the potentials put them, and those tagged 2 moved as one body. A threshold shift is the vacuum step of a blank, which is the same stack with a layer of HfO₂, less this stack's. The learned potential is poor for open 4f shells, so it melted Y in place of Gd, and only the DFT relaxation tells the two apart. There Gd is trivalent, with its 4f electrons held in the core, so their levels are left out of the gap. The learned potential is poor for open 4f shells, so it melted Y in place of Ho, and only the DFT relaxation tells the two apart. There Ho is trivalent, with its 4f electrons held in the core, so their levels are left out of the gap. Our DFT code has no PAW file of Eu, Gd or Yb with 4f in the core, so VASP calculated these cells. The undoped ones are our DFT code's.", "check_against_measurements": "This method missed its check: for six elements, differences between mean shifts were 0.32 V off, where 0.25 was allowed and predicting no change gives 0.44. That supports a large change's direction, and not its size. The other quantities are unchecked. Measured with Gd alone, in other stacks: about −0.35 V from a cap of unknown dose, though +0.11 V without the gate's silicon overlayer (Caraveo-Frescas et al., Applied Physics Letters, 2012). No measured shift was compared for Ho.", "limits": "There is no silicon channel, gate metal or fixed charge, and the layer was put at the interface by hand. The potentials have no explicit long-range electrostatics. PET-MAD's energies favour large dipoles more than r²SCAN's do, so it probably exaggerates differences between layers. The slab's free faces can set its gap. The melt's height is fixed by an assumed volume for each oxide, which the added thickness mostly repeats.", "note": "This is one small glass. Its step scatters from glass to glass by 0.6 to 1.2 V, depending on the layer, so only the mean of many is a prediction. A state's shares are of its weight inside VASP's PAW spheres, and another division would give other shares.", "caution": "Some of these results are doubtful; see the notes after them.", "zero_of_the_shifts": "The blank only adds HfO₂ to HfO₂, which should shift nothing, yet its vacuum step lies 0.26 ± 0.05 V from that of the stack with no layer, for an unknown cause. So the zero of these shifts is unsure by about that much, and those from the blank were mostly more negative than the measured ones. This layer's mean shift is negative from the blank and positive from the stack with no layer, so the calculation doesn't show which way it moves a threshold.", "threshold_shift_of_all_cells_V": {"mean": -0.245, "standard_error": 0.076, "cells": 127, "mean_from_the_stack_with_no_layer": 0.015}, "r2SCAN": {"vacuum_step_hafnia_less_silica_eV": -0.05, "slab_gap_eV": 3.838, "highest_filled_state_shares": {"O": 0.93, "Si": 0.0, "Hf": 0.07, "Ho": 0.0, "Gd": 0.0}, "lowest_empty_state_shares": {"O": 0.18, "Si": 0.01, "Hf": 0.71, "Ho": 0.08, "Gd": 0.02}, "threshold_shift_V": -0.948, "largest_force_left_eV_per_angstrom": 0.119, "dopants": {"Gd": {"effective_coordination_number": 5.29, "oxygen_bond_angstrom": 2.298, "share_of_its_oxygens_on_Si": 0.18, "share_of_its_oxygens_on_Hf": 0.82}, "Ho": {"effective_coordination_number": 5.59, "oxygen_bond_angstrom": 2.279, "share_of_its_oxygens_on_Si": 0.52, "share_of_its_oxygens_on_Hf": 0.56}}, "Si_O_Si_bridges": 42, "oxygens_on_one_Si": 12, "O_O_bonds": 0}, "structure_from_the_learned_potentials": {"cell_angstrom": [10.5, 10.5, 29.0], "elements": "O O Si Si Si Si O Si O O O Si O O O O O O O O Si Si Si Si O O O O O O O Si O O O O O O Si O Si O O O Si Si Si Si O O Si Si Si O O O Si O O O O O O Si Si Si O O O O O O Hf O O O Hf O Hf O O Hf Hf O Hf O O O O Hf O Hf Hf O O O O O O O O O O O O O O O O Hf O O Hf Hf O Hf O O O O Hf Hf Hf O Hf Hf Hf Hf O O O O O O Hf O O O O Hf Hf O O Hf Ho O Ho Gd O O Ho O Ho O O Ho O Gd O Ho O O O O", "tags": "01000011111001110101001001000010001001101101101111101111101100010011000011211122222122212221112211222121211111121222211212121221121122211211212111111111111111111111", "positions_angstrom": [[1.488, 1.186, 6.812], [3.24, 1.055, 9.965], [5.208, 3.607, 6.156], [2.001, 6.512, 8.377], [0.108, 1.765, 7.507], [2.524, 10.424, 6.586], [7.774, 0.54, 10.226], [7.904, 1.415, 11.581], [0.682, 4.012, 12.787], [3.678, 8.681, 13.364], [6.5, 1.306, 12.368], [10.142, 4.735, 7.807], [2.964, 9.984, 8.105], [1.272, 9.79, 10.463], [7.556, 8.383, 10.639], [8.943, 0.932, 12.731], [0.076, 7.246, 5.013], [0.282, 2.103, 15.264], [6.92, 10.474, 6.025], [3.71, 6.32, 12.12], [5.449, 0.636, 6.359], [6.545, 5.991, 6.298], [4.299, 4.947, 11.522], [3.738, 6.014, 6.021], [5.057, 3.62, 7.773], [6.773, 3.949, 9.73], [7.717, 6.801, 5.542], [5.443, 2.107, 5.68], [2.614, 6.814, 5.189], [1.752, 9.341, 5.655], [2.103, 7.287, 9.79], [5.653, 4.68, 8.836], [9.348, 0.839, 6.998], [1.266, 7.563, 7.381], [10.083, 7.706, 10.469], [9.539, 5.99, 6.986], [3.376, 6.123, 7.606], [5.389, 9.718, 9.818], [8.698, 7.389, 11.304], [9.103, 8.836, 6.128], [2.83, 7.305, 13.078], [0.536, 1.507, 9.087], [10.342, 3.314, 7.026], [2.511, 2.352, 13.787], [8.21, 4.34, 10.334], [9.23, 7.217, 5.942], [1.847, 3.032, 12.397], [4.658, 9.242, 14.535], [4.544, 5.163, 9.923], [9.245, 4.338, 9.1], [1.573, 0.866, 10.191], [4.172, 0.146, 8.984], [1.104, 8.182, 10.734], [8.975, 7.637, 12.873], [8.293, 5.789, 11.064], [1.494, 7.813, 12.275], [1.904, 2.269, 15.378], [7.96, 9.428, 8.222], [1.35, 1.755, 11.527], [4.953, 0.37, 14.465], [6.523, 4.466, 5.73], [3.907, 4.44, 5.593], [3.986, 0.092, 5.839], [7.096, 9.632, 9.671], [1.427, 7.761, 5.764], [8.323, 10.082, 6.796], [5.499, 4.324, 12.356], [2.402, 6.468, 14.383], [5.176, 6.732, 5.831], [1.083, 5.178, 8.417], [6.45, 5.825, 7.949], [5.37, 0.556, 7.978], [7.573, 1.915, 20.014], [2.229, 2.657, 20.012], [7.548, 4.304, 22.165], [0.445, 5.619, 18.178], [9.436, 1.658, 16.871], [9.281, 6.098, 20.148], [7.549, 8.084, 23.544], [0.553, 6.838, 21.962], [4.048, 4.309, 22.174], [5.799, 5.42, 22.448], [4.047, 8.087, 23.55], [7.461, 5.523, 18.258], [5.799, 0.176, 22.456], [0.549, 4.308, 22.174], [9.298, 1.538, 23.937], [4.422, 0.131, 18.241], [2.298, 1.543, 23.944], [4.048, 2.839, 23.568], [5.799, 1.54, 23.934], [0.722, 6.822, 19.821], [5.49, 4.42, 18.697], [5.738, 2.875, 20.031], [2.299, 9.236, 23.981], [2.298, 3.988, 23.987], [7.792, 1.044, 18.183], [9.084, 10.381, 15.95], [9.295, 3.984, 23.986], [0.551, 9.562, 22.164], [4.041, 1.59, 21.981], [0.261, 0.286, 17.882], [2.297, 6.793, 23.928], [7.766, 2.168, 15.034], [7.547, 1.586, 21.979], [9.306, 0.658, 20.39], [6.168, 8.585, 14.379], [5.882, 5.683, 20.289], [4.108, 8.657, 15.966], [7.146, 4.104, 15.63], [5.997, 7.872, 18.316], [4.036, 6.838, 21.964], [7.387, 6.909, 19.733], [0.55, 8.086, 23.549], [5.801, 9.232, 23.976], [2.299, 0.182, 22.462], [7.549, 9.558, 22.158], [6.349, 3.297, 17.3], [8.294, 8.674, 18.898], [4.047, 9.563, 22.164], [6.475, 7.743, 16.273], [0.548, 2.839, 23.569], [6.484, 9.847, 18.541], [9.3, 6.788, 23.916], [0.654, 1.338, 19.806], [9.298, 5.419, 22.448], [2.298, 5.426, 22.453], [3.987, 1.525, 19.824], [5.964, 0.31, 20.295], [5.802, 3.985, 23.987], [8.764, 3.431, 20.004], [2.307, 0.2, 20.213], [5.797, 6.791, 23.915], [0.55, 1.59, 21.982], [7.548, 2.837, 23.565], [2.175, 5.604, 20.238], [0.958, 8.393, 18.66], [9.297, 9.229, 23.974], [6.004, 5.877, 15.695], [9.297, 4.536, 18.505], [9.3, 0.176, 22.457], [3.972, 5.347, 17.72], [7.547, 6.832, 21.96], [9.767, 8.988, 17.311], [2.402, 9.512, 17.214], [8.448, 3.027, 11.362], [9.448, 3.042, 13.614], [2.17, 4.136, 18.434], [6.503, 9.928, 16.561], [3.177, 3.681, 11.705], [7.504, 0.047, 14.378], [0.634, 8.366, 16.024], [4.966, 1.586, 16.566], [2.658, 1.036, 16.118], [2.282, 3.686, 16.067], [4.82, 2.377, 13.091], [4.011, 2.788, 18.218], [9.945, 6.871, 14.612], [8.7, 4.92, 14.487], [3.837, 5.205, 15.562], [5.139, 3.339, 15.003], [0.165, 2.78, 18.312], [8.472, 7.643, 16.146], [8.844, 3.66, 16.786]]}, "structure_after_r2SCAN": {"cell_angstrom": [10.5, 10.5, 29.0], "elements": "O O Si Si Si Si O Si O O O Si O O O O O O O O Si Si Si Si O O O O O O O Si O O O O O O Si O Si O O O Si Si Si Si O O Si Si Si O O O Si O O O O O O Si Si Si O O O O O O Hf O O O Hf O Hf O O Hf Hf O Hf O O O O Hf O Hf Hf O O O O O O O O O O O O O O O O Hf O O Hf Hf O Hf O O O O Hf Hf Hf O Hf Hf Hf Hf O O O O O O Hf O O O O Hf Hf O O Hf Ho O Ho Gd O O Ho O Ho O O Ho O Gd O Ho O O O O", "tags": "01000011111001110101001001000010001001101101101111101111101100010011000011211122222122212221112211222121211111121222211212121221121122211211212111111111111111111111", "positions_angstrom": [[1.488, 1.186, 6.812], [3.232, 1.088, 9.929], [5.208, 3.607, 6.156], [2.001, 6.512, 8.377], [0.108, 1.765, 7.507], [2.524, 10.424, 6.586], [7.736, 0.568, 10.178], [7.835, 1.477, 11.519], [0.57, 4.132, 12.642], [3.561, 8.85, 13.224], [6.398, 1.441, 12.232], [10.142, 4.735, 7.807], [2.964, 9.984, 8.105], [1.255, 9.838, 10.433], [7.488, 8.388, 10.585], [8.845, 0.994, 12.687], [0.076, 7.246, 5.013], [0.172, 2.304, 15.138], [6.92, 10.474, 6.025], [3.691, 6.467, 12.055], [5.449, 0.636, 6.359], [6.545, 5.991, 6.298], [4.256, 5.078, 11.47], [3.738, 6.014, 6.021], [5.057, 3.62, 7.773], [6.76, 3.939, 9.72], [7.717, 6.801, 5.542], [5.443, 2.107, 5.68], [2.614, 6.814, 5.189], [1.752, 9.341, 5.655], [2.076, 7.32, 9.769], [5.653, 4.68, 8.836], [9.348, 0.839, 6.998], [1.266, 7.563, 7.381], [10.029, 7.77, 10.36], [9.539, 5.99, 6.986], [3.376, 6.123, 7.606], [5.359, 9.726, 9.814], [8.66, 7.433, 11.225], [9.103, 8.836, 6.128], [2.768, 7.436, 12.996], [0.516, 1.53, 9.075], [10.342, 3.314, 7.026], [2.428, 2.53, 13.684], [8.196, 4.373, 10.304], [9.23, 7.217, 5.942], [1.77, 3.182, 12.291], [4.526, 9.434, 14.408], [4.543, 5.244, 9.872], [9.227, 4.345, 9.074], [1.567, 0.912, 10.175], [4.172, 0.146, 8.984], [1.046, 8.232, 10.669], [8.941, 7.723, 12.774], [8.271, 5.835, 10.991], [1.393, 7.854, 12.21], [1.794, 2.476, 15.254], [7.96, 9.428, 8.222], [1.341, 1.852, 11.465], [4.818, 0.558, 14.326], [6.523, 4.466, 5.73], [3.907, 4.44, 5.593], [3.986, 0.092, 5.839], [7.066, 9.653, 9.646], [1.427, 7.761, 5.764], [8.323, 10.082, 6.796], [5.446, 4.43, 12.294], [2.335, 6.61, 14.302], [5.176, 6.732, 5.831], [1.083, 5.178, 8.417], [6.45, 5.825, 7.949], [5.37, 0.556, 7.978], [7.433, 2.107, 19.802], [2.116, 2.867, 19.806], [7.418, 4.556, 21.942], [0.28, 5.875, 17.962], [9.305, 1.856, 16.74], [9.149, 6.297, 19.95], [7.418, 8.337, 23.321], [0.423, 7.09, 21.74], [3.918, 4.562, 21.952], [5.669, 5.672, 22.225], [3.916, 8.34, 23.327], [7.347, 5.749, 18.042], [5.668, 0.428, 22.234], [0.418, 4.561, 21.951], [9.168, 1.791, 23.714], [4.323, 0.349, 18.057], [2.167, 1.796, 23.721], [3.918, 3.092, 23.345], [5.668, 1.793, 23.711], [0.566, 7.057, 19.614], [5.402, 4.618, 18.513], [5.611, 3.078, 19.83], [2.168, 9.488, 23.758], [2.168, 4.24, 23.764], [7.643, 1.238, 17.97], [8.966, 10.602, 15.795], [9.164, 4.236, 23.763], [0.421, 9.815, 21.941], [3.91, 1.842, 21.758], [0.134, 0.516, 17.709], [2.167, 7.045, 23.705], [7.606, 2.353, 14.837], [7.417, 1.838, 21.756], [9.178, 0.899, 20.175], [6.032, 8.762, 14.237], [5.773, 5.906, 20.072], [3.939, 8.886, 15.828], [7.04, 4.27, 15.425], [5.902, 8.073, 18.111], [3.906, 7.091, 21.741], [7.274, 7.118, 19.531], [0.42, 8.338, 23.326], [5.67, 9.484, 23.753], [2.168, 0.434, 22.239], [7.418, 9.811, 21.935], [6.238, 3.502, 17.102], [8.189, 8.87, 18.681], [3.916, 9.815, 21.942], [6.408, 7.902, 16.095], [0.418, 3.091, 23.346], [6.345, 10.044, 18.334], [9.169, 7.041, 23.693], [0.535, 1.559, 19.614], [9.168, 5.672, 22.225], [2.168, 5.678, 22.23], [3.86, 1.746, 19.622], [5.851, 0.513, 20.087], [5.671, 4.238, 23.764], [8.544, 3.666, 19.77], [2.185, 0.423, 19.995], [5.666, 7.044, 23.692], [0.42, 1.843, 21.759], [7.418, 3.089, 23.342], [2.022, 5.862, 20.027], [0.817, 8.631, 18.478], [9.167, 9.481, 23.751], [5.922, 6.057, 15.486], [9.16, 4.75, 18.304], [9.17, 0.428, 22.234], [3.907, 5.552, 17.527], [7.416, 7.084, 21.738], [9.664, 9.208, 17.137], [2.283, 9.749, 17.06], [8.444, 3.066, 11.308], [9.36, 3.157, 13.507], [2.049, 4.381, 18.247], [6.387, 10.096, 16.368], [3.096, 3.85, 11.608], [7.381, 0.218, 14.296], [0.551, 8.615, 15.867], [4.853, 1.797, 16.415], [2.547, 1.254, 16.009], [2.159, 3.91, 15.904], [4.729, 2.498, 12.986], [3.911, 3.001, 18.024], [9.967, 6.999, 14.508], [8.621, 5.033, 14.321], [3.781, 5.352, 15.415], [5.005, 3.496, 14.85], [0.009, 3.008, 18.163], [8.39, 7.847, 15.963], [8.705, 3.84, 16.608]]}, "notes_on_the_results": {"known_limit": "Where our DFT code holds a lanthanide's 4f shell in the core, it uses pslibrary's PAW files with an added f projector. That projector was set by agreement with VASP, so a repeat in VASP isn't wholly independent. "}, "run_times": ["melt and quench of 2 cells with the learned potential PET-MAD, 64 runs (164 atoms): 2,476 to 5,236 s each on 4 vCPUs (AMD EPYC, Intel Xeon).", "r²SCAN relaxation in VASP, 128 runs (164 atoms): 1,748 to 6,874 s each on 16 vCPUs (AMD EPYC, Intel Xeon).", "HSE06 single point in VASP, 4 runs (164 atoms): 1,313 to 2,103 s each on 16 vCPUs (AMD EPYC, Intel Xeon)."]}